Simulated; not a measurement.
{"formula": "Mg6CdZnO8", "space_group": "P4/mmm", "property": "point defect", "of": {"defect": "F on O's site", "site": ["O", "2e", 0, 0.5, 0.5]}, "method": {"name": "HSE06 supercell at one k-point, with the atoms held where r²SCAN left them after a search in PBEsol, and corrected for its size", "program": "VASP 6.6.1, with our DFT code for the band gap and the permittivities, and pydefect 0.10.1 for the correction"}, "notes": ["Only the nearest neighbours are listed, so longer bonds may be left out.", "The remaining notes are on the crystal's structure and ground state.", "The gap of an oxide of Zn, Cd, In or tetravalent Sn in r²SCAN is often half the real one."], "caution": "Some of these results are doubtful; see the notes after them.", "structure": {"cell": {"a": 4.32, "c": 8.57}, "sites": [["Mg", "1a", 0, 0, 0], ["Mg", "1b", 0, 0, 0.5], ["Mg", "4i", 0, 0.5, 0.2565], ["Cd", "1c", 0.5, 0.5, 0], ["Zn", "1d", 0.5, 0.5, 0.5], ["O", "2e", 0, 0.5, 0.5], ["O", "2f", 0, 0.5, 0], ["O", "2g", 0, 0, 0.25], ["O", "2h", 0.5, 0.5, 0.2651]], "relaxed_in": "r²SCAN", "starting_structure": "a calculated one from the Materials Project"}, "values": {"host_band_gap_eV": 2.96, "stable_charges": [1, 0], "further_charges_may_be_stable": true, "transition_levels": [{"charges": "+1/0", "above_valence_band_eV": 2.94, "below_conduction_band_eV": 0.02, "kind": "shallow donor"}]}, "ground_state": {"method": "r²SCAN", "program": "our DFT code", "energy_above_hull_meV_per_atom": 79, "magnetic_order": "none"}, "notes_on_the_results": {"notes": ["Charges from +1 to −1 were calculated, in a supercell of 80 atoms whose images lie 9.6 Å apart. There, at one mean-value k-point, away from Γ, VASP relaxed 13 defect structures with PBEsol, and then, with r²SCAN, the best at each charge that the defect held. A relaxation stops, often at its first step in the second functional, once it is predicted to gain under 4 meV more in the first or 8 meV in the second, and that gain is counted. One that runs out of steps may have up to 50 meV left. The size correction (after Kumagai and Oba) uses a static permittivity of 12.9 to 15.3 by axis. Of three sites it is on the one that is lowest at a charge of +1, by 0.16 and 0.25 eV in PBEsol. Its other charges were started only there, and on another site its levels may differ. Of the four sites that O has, only three were calculated.", "VASP then ran HSE06 on two of the defect's structures and on the perfect cell, with the atoms held. Those are the states that were stable in r²SCAN or might become so, and the hybrid hasn't tested any other charge. The valence-band top is the perfect cell's highest level, moved by r²SCAN's step from its k-point to the true top, and the gap of 3.0 eV is HSE06's by our DFT code.", "As the Fermi level rises through the gap, the defect's charge goes from +1 to 0. (+1/0) is shallow: no deeper state of its electron was found, and a hydrogen-like model with a calculated band mass of 0.3 free-electron masses binds it by roughly 0.019 eV. No negative state was found to be stable in the gap.", "Counting from the valence-band top, the study from r²SCAN's energies, in the same gap, has (+1/0) shallow, about 0.019 eV from the conduction-band bottom by a hydrogen-like model.", "At a charge of +1, it has 4 Mg at 2.16 to 2.28 Å and 2 Zn at 2.32 Å, where O had 4 Mg at 2.09 to 2.16 Å and 2 Zn at 2.16 Å.", "In HSE06 some of the charge is in a band at a charge of 0, so that state is left out.", "At a charge of −1 the extra electrons spread widely from each of the search's usual starting structures that settled in PBEsol, whose conduction band lies too low. So four distorted starting structures were relaxed again at a k-point where that band lies 1.18 eV higher. The lowest structure that kept those electrons localised was relaxed in r²SCAN at the usual k-point, but gave no such state there. A DX centre isn't ruled out.", "These further numbers aren't settled. A state at a charge of 0 isn't counted, since some of the charge is in a band. If it is counted, then by HSE06's own states, at +1 and 0, (+1/0) lies 0.56 eV inside the conduction band. The energy of so spread an electron depends on the cell. At its one k-point, the perfect crystal's lowest empty level lies 0.94 eV above the conduction-band bottom, and the electron gains up to 0.16 eV by exchange with itself.", "A shallow level's depth isn't the hybrid's own, since the model takes its mass and permittivity from the study in r²SCAN. HSE06 often makes so wide a gap too narrow, by a few tenths of an eV or, in the widest, by over 2 eV, so levels may lie further from one edge or both than is given, and one just inside the true gap may be missed.", "Another form of this crystal is 1 meV per atom lower, so this one may be unstable to a distortion that this supercell can't hold."], "on_the_method": {"known_error": "Twenty donors' levels were 0.13 eV from measured ones on average, but the eight deeper than 0.1 eV were 0.3 off and the worst 1.2."}}, "run_times": {"this_property": ["Our DFT code, r²SCAN single point (16 atoms, 64 k-points): 8 s on 4 vCPUs (Intel Xeon).", "Our DFT code, HSE06 single point (16 atoms, 64 k-points): 21 s on 16 vCPUs (Intel Xeon).", "Our DFT code, r²SCAN single point with band energies (16 atoms, 128 k-points, bands at 4 k-points): 10 s on 4 vCPUs (Intel Xeon).", "Our DFT code, r²SCAN DFPT Γ-point phonons, permittivity and Born charges with their ground state (16 atoms, 64 k-points, further k-points of its own for the field's response): 37 s on 16 vCPUs (AMD EPYC).", "pydefect, finite-size charge corrections, 14 runs: 2 to 4 s each on 4 vCPUs, summing to 39 s.", "Its runs, timed or not, include those on the perfect crystal, and the semilocal search for the defect's structures."]}}